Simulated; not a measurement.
{"formula": "Y2ZnGa3", "space_group": "Fmmm", "property": "electric field gradients and quadrupole couplings", "method": {"name": "r²SCAN", "program": "dft", "known_error": "In our tests on 74 crystals, 83 quadrupole couplings of various elements lay typically 10% from the measured ones, and within 25% four times in five, though small ones can be far off."}, "notes": ["The gradients are for atoms at rest. Vzz is the tensor's principal value of largest size. A coupling is the size of eQVzz/h, for the isotope's tabulated quadrupole moment Q (Stone, IAEA, INDC(NDS)-0833, 2021). A site's number counts its element's sites in the structure's order."], "caution": "Some of these results are doubtful; see the notes after them.", "values": {"sites": {"Y1": {"Vzz_1e21_V_per_m2": -0.79, "asymmetry": 0.25}, "Y2": {"Vzz_1e21_V_per_m2": -0.54, "asymmetry": 0.15}, "Zn": {"Vzz_1e21_V_per_m2": 5.5, "asymmetry": 0.03, "isotope": "67Zn", "quadrupole_coupling_size_MHz": 16.2, "highest_NQR_line_MHz": 4.86}, "Ga1": {"Vzz_1e21_V_per_m2": 2.78, "asymmetry": 0.87, "Vzz_axis": "along a", "isotope": "69Ga", "quadrupole_coupling_size_MHz": 11.5, "highest_NQR_line_MHz": 6.42}, "Ga2": {"Vzz_1e21_V_per_m2": 4.37, "asymmetry": 0.56, "Vzz_axis": "along a", "isotope": "69Ga", "quadrupole_coupling_size_MHz": 18.1, "highest_NQR_line_MHz": 9.5}}}, "structure": {"cell": {"a": 7.553, "b": 8.608, "c": 14.914}, "sites": [["Y", "8f", 0.25, 0.25, 0.25], ["Y", "8g", 0.2508, 0, 0], ["Zn", "8i", 0, 0, 0.1668], ["Ga", "8i", 0, 0, 0.3323], ["Ga", "16m", 0, 0.2487, 0.0838]], "relaxed_in": "r²SCAN", "starting_structure": "a guess, made by putting other elements into a known structure and scaling its cell"}, "ground_state": {"method": "r²SCAN", "program": "dft", "energy_above_hull_meV_per_atom": 25, "magnetic_order": "none"}, "notes_on_the_results": {"notes": ["By Löwdin's projections, Ga1's p orbital along the axis of Vzz holds 0.93 electrons, and the two across it 0.87 each on average; Ga2's p orbital along the axis of Vzz holds 0.83 electrons, and the two across it 0.87 each on average. These counts move charge from anions to cations, so they compare only between sites with like neighbours, and to about 0.03 electron. In our tests an imbalance of under 0.2 electron followed the gradient poorly.", "At Y1, Y2 and Zn, a coarser mesh of k-points may change the gradient by up to a quarter, or by 0.04 × 10²¹ V/m² where it is small.", "Where the asymmetry is near 1, Vzz's sign and axis say little."]}, "run_times": {"this_property": ["r²SCAN single point with electric field gradients, 2 runs (12 atoms): 14 s (400 k-points) and 20 s (720 k-points) on 16 vCPUs (Intel Xeon).", "r²SCAN single point (12 atoms, 400 k-points): 25 s on 16 vCPUs (Intel Xeon).", "Together these used 16 vCPU-minutes."]}}